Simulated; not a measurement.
{"formula": "Cu2ZnSiTeS3", "space_group": "Cm", "property": "point defect", "of": {"defect": "Mg on Cu's site"}, "method": {"name": "HSE06 supercell at one k-point, with the atoms held where r²SCAN left them after a search in PBEsol, and corrected for its size", "program": "VASP 6.6.1, with our DFT code for the band gap and the permittivities, and pydefect 0.10.1 for the correction"}, "notes": ["Charges from +1 to −1 were calculated, in a supercell of 48 atoms whose images lie 10.1 Å apart. There, at one mean-value k-point, away from Γ, VASP relaxed eleven defect structures with PBEsol, and then, with r²SCAN, the best at each charge that the defect held. A relaxation stops, often at its first step in the second functional, once it is predicted to gain under 4 meV more in the first or 8 meV in the second, and that gain is counted. One that runs out of steps may have up to 50 meV left. The size correction (after Kumagai and Oba) uses a static permittivity of 9.5 to 10.7 by axis.", "VASP then ran HSE06 on three of the defect's structures and on the perfect cell, with the atoms held. Those are the states that were stable in r²SCAN or might become so, and the hybrid hasn't tested any other charge. The valence-band top is the perfect cell's highest level, moved by r²SCAN's step from its k-point to the true top, and the gap of 1.8 eV is HSE06's by our DFT code. These values leave out spin–orbit coupling, which hardly changes the ground state's gap.", "This Mg has its usual valence at a charge of +1, so at −1 the last electrons may be trapped on the host's atoms beside it, or lie in its own 3s shell. Only the nearest neighbours are listed, so longer bonds may be left out.", "The remaining notes are on the crystal's structure and ground state.", "r²SCAN puts Cu's and Ag's filled d levels too high, so such a compound's gap is typically 0.6 to 1.1 eV too narrow, and can close."], "caution": "Some of these results are doubtful; see the notes after them.", "structure": {"cell": {"a": 7.723, "b": 7.565, "c": 6.612, "beta": 124.77}, "sites": [["Cu", "4b", 0, 0.2187, 0], ["Zn", "2a", 0.4912, 0, 0.46], ["Si", "2a", 0.9632, 0, 0.4617], ["Te", "2a", 0.3554, 0, 0.7403], ["S", "2a", 0.8618, 0, 0.7052], ["S", "4b", 0.3581, 0.2681, 0.2246]], "relaxed_in": "r²SCAN", "starting_structure": "a calculated one from the Open Quantum Materials Database"}, "values": {"host_band_gap_eV": 1.85, "stable_charges": null, "transition_levels": [{"charges": "+1/-1", "above_valence_band_eV": null, "below_conduction_band_eV": null}]}, "ground_state": {"method": "r²SCAN", "program": "our DFT code", "energy_above_hull_meV_per_atom": 50, "magnetic_order": "none"}, "notes_on_the_results": {"notes": ["As the Fermi level rises through the gap, the defect's charge seems to go from +1 to −1. (+1/−1) isn't settled: at a charge of 0, the search for a trapped electron found only one that has at most a quarter of its orbital on any one atom, and whose depth this method can't give. Whatever that state's energy, the charges +1 and −1 cross 1.74 eV above the valence-band top and 0.11 eV below the conduction-band bottom, so the donor level is at least that deep. The charge of −1 may not be stable at all, since the state at a charge of 0 may lie lower.", "Counting from the valence-band top, the study from r²SCAN's energies, in the same gap, has (+1/−1) unsettled at 1.70 eV.", "At a charge of +1, it has 3 S at 2.41 to 2.44 Å and 1 Te at 2.73 Å, where Cu had 3 S at 2.30 Å and 1 Te at 2.56 Å. At a charge of −1, it has 3 S at 2.48 Å, 1 Cu at 2.60 Å, 1 Zn at 2.66 Å and 1 Te at 2.76 Å, where Cu had 3 S at 2.30 Å and 1 Te at 2.56 Å, and lies 0.4 Å off the site, and one Zn atom has moved 0.8 Å towards the defect's site.", "These further numbers aren't settled. By HSE06's own states, at +1, 0 and −1, (+1/0) lies 0.03 eV inside the conduction band. The energy of an electron in a wide orbital depends on the cell. At its one k-point, the perfect crystal's lowest empty level lies 0.51 eV above the conduction-band bottom, and the electron gains up to 0.14 eV by exchange with itself."], "on_the_method": {"known_error": "Twenty donors' levels were 0.13 eV from measured ones on average, but the eight deeper than 0.1 eV were 0.3 off and the worst 1.2."}}, "run_times": {"this_property": ["Our DFT code, r²SCAN single point (8 atoms, 60 k-points): 8 s on 4 vCPUs (AMD EPYC).", "Our DFT code, HSE06 single point with band energies (8 atoms, 100 k-points, bands at 3 k-points): 75 s on 16 vCPUs (AMD EPYC).", "Our DFT code, r²SCAN single point with band energies (8 atoms, 128 k-points, bands at 4 k-points): 14 s on 4 vCPUs (AMD EPYC).", "Our DFT code, r²SCAN DFPT Γ-point phonons, permittivity and Born charges with their ground state (8 atoms, 128 k-points, further k-points of its own for the field's response): 55 s on 16 vCPUs (AMD EPYC).", "pydefect, finite-size charge corrections, 15 runs: 2 to 3 s each on 4 vCPUs, summing to 34 s.", "Its runs, timed or not, include those on the perfect crystal, and the semilocal search for the defect's structures."]}}